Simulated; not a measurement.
{"formula": "Rh4Sn3P", "space_group": "Pm", "property": "Mössbauer parameters", "of": {"nucleus": "119Sn"}, "method": {"name": "r²SCAN", "program": "dft", "known_error": "In our tests its isomer shifts missed 27 measured ones by 0.12 mm/s on average, and its splittings were typically a quarter off, and too large for tin(II)."}, "notes": ["The parameters are for atoms at rest. Velocities are for the γ ray of 23.87 keV. The splitting has the sign of eQVzz, for the excited level's tabulated quadrupole moment Q of −132 mb (Stone, IAEA, INDC(NDS)-0833, 2021). A site's number counts its element's sites in the structure's order.", "The isomer shift is against CaSnO₃ or SnO₂, from the density at the nucleus by a straight line that is fitted to the measured shifts of 27 sites. How well it ranks similar crystals hasn't been tested.", "Spin–orbit coupling is left out, which can move the gradients at and beside Sn. In our tests it moved some heavy elements' by next to nothing, and Bi's in Bi₂Se₃ by over half.", "Where the asymmetry is near 1, the signs and Vzz's axis say little."], "values": {"sites": {"Sn1": {"isomer_shift_mm_per_s": 1.72, "quadrupole_splitting_mm_per_s": 0.64, "Vzz_1e21_V_per_m2": -7.71, "asymmetry": 0.01, "Vzz_axis": "at 48° to its shortest bond (to Rh)"}, "Sn2": {"isomer_shift_mm_per_s": 1.73, "quadrupole_splitting_mm_per_s": 0.92, "Vzz_1e21_V_per_m2": 9.71, "asymmetry": 0.98}, "Sn3": {"isomer_shift_mm_per_s": 1.79, "quadrupole_splitting_mm_per_s": 1.08, "Vzz_1e21_V_per_m2": -12.3, "asymmetry": 0.61, "Vzz_axis": "towards a neighbouring Rh"}}, "mean_isomer_shift_mm_per_s": 1.75}, "structure": {"cell": {"a": 5.823, "b": 3.673, "c": 6.53, "beta": 89.93}, "sites": [["Rh", "1a", 0, 0, 0], ["Rh", "1a", 0.4607, 0, 0.9409], ["Rh", "1b", -0.0104, 0.5, 0.4636], ["Rh", "1b", 0.4605, 0.5, 0.5677], ["Sn", "1a", 0.2832, 0, 0.321], ["Sn", "1a", 0.7702, 0, 0.6557], ["Sn", "1b", 0.6882, 0.5, 0.161], ["P", "1b", 0.1805, 0.5, 0.8199]], "relaxed_in": "r²SCAN", "starting_structure": "a guess, made by putting other elements into a known structure and scaling its cell"}, "ground_state": {"method": "r²SCAN", "program": "dft", "energy_above_hull_meV_per_atom": 74, "magnetic_order": "none"}, "notes_on_the_results": {"notes": ["At Sn2 the asymmetry is so near 1 that the quadrupole splitting and Vzz have no sign.", "By Löwdin's projections, Sn1's valence shell holds 1.37 s and 2.57 p electrons, of which the p orbital along the axis of Vzz holds 0.90 electrons, and the two across it 0.83 each on average; Sn2's valence shell holds 1.37 s and 2.52 p electrons, of which the p orbital along the axis of Vzz holds 0.90 electrons, and the two across it 0.81 each on average; Sn3's valence shell holds 1.41 s and 2.59 p electrons, of which the p orbital along the axis of Vzz holds 0.92 electrons, and the two across it 0.83 each on average. These counts move charge from anions to cations, so they compare only between sites with like neighbours, and to about 0.03 electron. In our tests an imbalance of under 0.2 electron followed the gradient poorly. In a few test crystals an s electron was worth about +3.6 mm/s of shift, and a p electron −0.4."]}, "run_times": {"this_property": ["r²SCAN single point with electric field gradients, 2 runs (8 atoms): 50 s (1,320 k-points) and 86 s (2,700 k-points) on 16 vCPUs (Intel Xeon).", "r²SCAN single point (8 atoms, 616 k-points): 37 s on 16 vCPUs (Intel Xeon).", "Together these used 46 vCPU-minutes."]}}